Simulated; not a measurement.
{"formula": "ThCl4", "space_group": "I4_1/amd", "property": "point defect", "of": {"defect": "Se on Cl's site"}, "method": {"name": "r²SCAN+rVV10 supercell at one k-point, searched from several starting structures in PBEsol, corrected for its size, and set against HSE06's band edges", "program": "VASP 6.6.1, with our DFT code for the band edges and the permittivity, and pydefect 0.10.1 for the correction", "known_error": "Twenty-four acceptors' levels were 0.26 eV from measured ones on average, and mostly too deep; formation energies were 0.5 eV off for Schottky and Frenkel pairs, nearly all in halides, and a like calculation of neutral oxygen vacancies was 0.8 eV off."}, "notes": ["Charges from +3 to −1 were calculated, in a supercell of 50 atoms whose images lie 11.3 Å apart. There, at one mean-value k-point, away from Γ, VASP relaxed 14 defect structures with PBEsol, and then, with r²SCAN+rVV10, the best at each charge that the defect held. A relaxation stops, often at its first step in the second functional, once it is predicted to gain under 4 meV more in the first or 8 meV in the second, and that gain is counted. One that runs out of steps may have up to 50 meV left. The size correction (after Kumagai and Oba) uses a static permittivity of 6.5 to 11.2 by axis.", "Only the nearest neighbours are listed, so longer bonds may be left out.", "The remaining notes are on the crystal's structure and ground state.", "A real form can lie above another if it is made at high pressure or temperature. DFT can also misrank two forms, as r²SCAN puts rutile above anatase, and hcp Co above bcc.", "The gap of a halide in r²SCAN+rVV10 is typically 25 to 35% too narrow, by our tests.", "With spin–orbit coupling a gap in r²SCAN+rVV10 is usually too narrow, so it needn't be nearer the real one than the gap without."], "caution": "Some of these results are doubtful; see the notes after them.", "values": {"stable_charges": null, "transition_levels": null, "formation_energy_with_fermi_level_at_valence_band_top_eV": null, "formation_energy_with_fermi_level_in_mid_gap_eV": null}, "structure": {"origin_choice": 2, "cell": {"a": 8.508, "c": 7.46}, "sites": [["Th", "4a", 0, 0.75, 0.125], ["Cl", "16h", 0, 0.0629, 0.2024]], "relaxed_in": "r²SCAN+rVV10", "starting_structure": "a measured one from the Crystallography Open Database"}, "ground_state": {"method": "r²SCAN+rVV10", "program": "our DFT code", "energy_above_hull_meV_per_atom": 14, "magnetic_order": "none"}, "notes_on_the_results": {"notes": ["The band edges are HSE06's, by our DFT code, 5.3 eV apart. Aligned by the mean electrostatic potential, HSE06's valence-band top lies 0.52 eV below r²SCAN+rVV10's, and its conduction-band bottom 0.57 eV above r²SCAN+rVV10's, whose gap is 4.22 eV with the supercell's settings. These values leave out spin–orbit coupling, which narrows the ground state's gap by 0.13 eV. Unless it is said below, a deep level stays put while those edges move, so its depth changes by that edge's shift.", "The defect's levels aren't settled, since at a charge of +3 the whole cell rearranged. Started from the same rearrangement, the perfect supercell gains nothing that matters in PBEsol, so the rearrangement is the defect's own, and reaches too far for this cell.", "The study goes on without counting those runs of the defect, so none of the numbers below is settled. That leaves no calculated state at a charge of +3, though one there may be stable. It may lie far lower, so any formation energy below may be far too high, and any charge beyond those that were calculated is a guess. As the Fermi level rises through the gap, the defect's charge goes from +2 to +1, then 0, then −1. (+2/+1) lies 0.77 eV above the valence-band top and 4.54 eV below the conduction-band bottom. (+1/0) lies 1.90 eV above the valence-band top and 3.42 eV below the conduction-band bottom. (0/−1) lies 2.29 eV above the valence-band top and 3.03 eV below the conduction-band bottom. A missing state could only deepen the acceptor level.", "At a charge of −1, it has 2 Th at 2.72 to 2.82 Å and 2 Cl at 3.24 to 3.38 Å, where Cl had 2 Th at 2.72 to 2.92 Å and 2 Cl at 3.19 Å. At a charge of 0, with one unpaired electron and 66% of the atoms' spin on one Se, it has 2 Th at 2.84 to 2.95 Å and 4 Cl at 2.92 to 3.42 Å, where Cl had 2 Th at 2.72 to 2.92 Å and 4 Cl at 3.18 to 3.42 Å. At a charge of +1, it has 2 Cl at 2.27 to 3.36 Å and 1 Th at 3.03 Å, where Cl had 2 Th at 2.72 to 2.92 Å and 2 Cl at 3.19 Å (of which 1 Th is now 2.98 Å away), and lies 0.6 Å off the site. At a charge of +2, with one unpaired electron and 69% of the atoms' spin on one Se, it has 3 Cl at 2.22 to 3.27 Å, where Cl had 2 Th at 2.72 to 2.92 Å and 2 Cl at 3.19 Å (of which 2 Th are now 3.13 to 3.23 Å away), and lies 0.6 Å off the site, and one Cl atom has moved 1.1 Å towards the defect's site.", "Formation energy, not settled: 1.05 eV with the Fermi level in mid-gap (−1.26 eV at the valence-band top and −1.61 eV at the conduction-band bottom), under the conditions of growth that favour the defect most, with chemical potentials, counted from the elements at 0 K, of 0.00 eV for Se and −1.64 eV for Cl, in equilibrium with elemental Se and solid Th₂Se₅ from the Materials Project. Where the energy is below zero, the defect would form until it had moved the Fermi level.", "At a charge of 0 the defect can capture an electron from the conduction-band bottom, which frees 3.03 eV. Its luminescence isn't settled, since its levels aren't, so these numbers are only for information. The atoms then move, by 7.3 amu^½ Å in mass-weighted distance, and give 1.23 eV to phonons, so the emission peaks at 1.80 eV. Of that relaxation, 0.31 eV is the correction for the cell's size, mostly for the ions' polarisation beyond it. The motion and its forces are only those within the cell. By the forces that set off that motion, the phonons' mean energy is 20 meV, and so the Huang–Rhys factor is 61. That makes the band 0.37 eV wide at half its height in the cold, and 0.61 eV at 300 K. The two states' parabolas cross 0.66 eV up, which is the classical barrier to capture without light. Any error in HSE06's gap passes into these energies.", "At a charge of +3 at least one starting structure didn't settle, or rearranged the whole cell, and is left out. Much of the conduction-band bottom lies on Th, whose 5f levels r²SCAN+rVV10 misplaces, so the defect's levels are less sure than usual.", "These further numbers aren't settled. A state at a charge of +3 isn't counted, since the whole cell rearranged. If it is counted, then by r²SCAN+rVV10's own states, at +3, +2, +1, 0 and −1, (+3/+1) lies 0.94 eV above the valence-band top.", "The remaining notes are on the crystal's structure and ground state.", "The crystal lies 14 meV per atom above another structure of this formula, one from the Materials Project in space group I4_1/a."]}, "run_times": {"this_property": ["Our DFT code, r²SCAN single point, 2 runs (10 atoms): 5 s (32 k-points) and 11 s (144 k-points) on 4 vCPUs (AMD EPYC).", "Our DFT code, r²SCAN single point with band energies, 3 runs (10 atoms, 32 k-points): from 6 s (bands at 17 k-points) to 11 s (bands at 18 k-points) on 4 vCPUs (AMD EPYC), summing to 25 s.", "Our DFT code, HSE06 single point with band energies, 2 runs (10 atoms, 3×3×3 k-mesh): 25 s (bands at 1 k-point) and 33 s (bands at 2 k-points) on 16 vCPUs (AMD EPYC).", "Our DFT code, r²SCAN single point with band energies (10 atoms, 4×4×4 k-mesh, bands at 4 k-points): 8 s on 4 vCPUs (AMD EPYC).", "Our DFT code, r²SCAN DFPT Γ-point phonons, permittivity and Born charges with their ground state (10 atoms, 32 k-points, further k-points of its own for the field's response): 18 s on 16 vCPUs (AMD EPYC).", "pydefect, finite-size charge corrections, 17 runs: 2 to 3 s each on 4 vCPUs, summing to 36 s.", "Its runs, timed or not, include those on the perfect crystal, and any on an element, but not those behind its hull of competing phases."]}}